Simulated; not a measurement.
{"formula": "Ba3ZnNb2O9", "space_group": "P-3m1", "property": "point defect", "of": {"defect": "W on Nb's site"}, "method": {"name": "HSE06 supercell at one k-point, with the atoms held where r²SCAN left them after a search in PBEsol, and corrected for its size", "program": "VASP 6.6.1, with our DFT code for the band gap and the permittivities, and pydefect 0.10.1 for the correction"}, "notes": ["Charges from +1 to −1 were calculated, in a supercell of 90 atoms whose images lie 10.0 Å apart. There, at one mean-value k-point, away from Γ, VASP relaxed ten defect structures with PBEsol, and then, with r²SCAN, the best at each charge that the defect held. A relaxation stops, often at its first step in the second functional, once it is predicted to gain under 4 meV more in the first or 8 meV in the second, and that gain is counted. One that runs out of steps may have up to 50 meV left. The size correction (after Kumagai and Oba) uses a static permittivity of 36 to 60 by axis.", "Only the nearest neighbours are listed, so longer bonds may be left out.", "In such a compound of Nb, HSE06's gap may be too wide as well as too narrow, and the levels' depths err with it.", "Spin–orbit coupling is left out, though it is strong in the 5d shell of W, so any level or spin that involves that shell is less sure.", "The remaining notes are on the crystal's structure and ground state.", "In a wide-gap oxide of Ti, V, Nb, Ta, Mo or W, the gap in r²SCAN is typically 0 to 15% below the measured edge of absorption, by our tests."], "caution": "Some of these results are doubtful; see the notes after them.", "values": {"host_band_gap_eV": 4.35, "stable_charges": [1, 0], "further_charges_may_be_stable": true, "transition_levels": [{"charges": "+1/0", "above_valence_band_eV": 3.74, "below_conduction_band_eV": 0.61}]}, "structure": {"cell": {"a": 5.789, "c": 7.11}, "sites": [["Ba", "1a", 0, 0, 0], ["Ba", "2d", "1/3", "2/3", 0.3352], ["Zn", "1b", 0, 0, 0.5], ["Nb", "2d", "1/3", "2/3", 0.8227], ["O", "3e", 0.5, 0, 0], ["O", "6i", 0.1722, 0.8278, 0.6757]], "relaxed_in": "r²SCAN", "starting_structure": "a calculated one from the Materials Project"}, "ground_state": {"method": "r²SCAN", "program": "our DFT code", "energy_above_hull_meV_per_atom": 0, "magnetic_order": "none"}, "notes_on_the_results": {"notes": ["VASP then ran HSE06 on three of the defect's structures and on the perfect cell, with the atoms held. Those are the states that were stable in r²SCAN or might become so, with any other spin that lay lowest in PBEsol but that neither of the two could hold, and the hybrid hasn't tested any other charge. The valence-band top is the perfect cell's highest level, moved by r²SCAN's step from its k-point to the true top, and the gap of 4.4 eV is HSE06's by our DFT code.", "As the Fermi level rises through the gap, the defect's charge goes from +1 to 0. (+1/0) lies 3.74 eV above the valence-band top and 0.61 eV below the conduction-band bottom. No negative state was found to be stable in the gap (but no starting structure put a second electron into the first one's distortion).", "Counting from the valence-band top, the study from r²SCAN's energies, in the same gap, has (+1/0) at 3.64 eV. That study's energy at a charge of 0 isn't plain r²SCAN's, whose self-interaction tends to spread a carrier. The trapped electron's energy is taken from its orbital, as calculated in the same structure without that carrier.", "At a charge of +1, it has 6 O at 1.87 to 1.99 Å, where Nb had 6 O at 1.92 to 2.09 Å. At a charge of 0, with one unpaired electron and 74% of the atoms' spin on one W, it has 6 O at 1.87 to 2.08 Å, where Nb had 6 O at 1.92 to 2.09 Å.", "With self-interaction taken out, the study in r²SCAN traps an electron 0.71 eV from the conduction-band bottom, at a charge of 0. Methods can differ by half an eV or more on such a carrier, even on one structure.", "Where W has a partly filled d or f shell, its levels are less sure, since its structures and spins come from semilocal functionals, and a hybrid too can misplace such a shell. At a charge of −1 the extra electrons spread widely from each of the search's usual starting structures that settled in PBEsol, whose conduction band lies too low. So four distorted starting structures were relaxed again at a k-point where that band lies 0.12 eV higher. None gave a settled structure with those electrons localised in the gap. A DX centre isn't ruled out."], "on_the_method": {"known_error": "Twenty donors' levels were 0.13 eV from measured ones on average, but the eight deeper than 0.1 eV were 0.3 off and the worst 1.2."}}, "run_times": {"this_property": ["Our DFT code, r²SCAN single point (15 atoms, 4×4×4 k-mesh): 7 s on 4 vCPUs (AMD EPYC).", "Our DFT code, HSE06 single point with band energies (15 atoms, 36 k-points, bands at 2 k-points): 39 s on 16 vCPUs (AMD EPYC).", "Our DFT code, r²SCAN single point with band energies (15 atoms, 100 k-points, bands at 4 k-points): 12 s on 4 vCPUs (AMD EPYC).", "Our DFT code, r²SCAN DFPT Γ-point phonons, permittivity and Born charges with their ground state (15 atoms, 4×4×4 k-mesh, further k-points of its own for the field's response): 24 s on 16 vCPUs (AMD EPYC).", "pydefect, finite-size charge corrections, 15 runs: 2 to 3 s each on 4 vCPUs, summing to 41 s.", "Its runs, timed or not, include those on the perfect crystal, and the semilocal search for the defect's structures."]}}